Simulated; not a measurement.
{"formula": "Er2Mg", "space_group": "I4/mmm", "property": "electric field gradients and quadrupole couplings", "method": {"name": "r²SCAN", "program": "our DFT code", "known_error": "In our tests on 74 crystals, none a known magnet or with a U, 83 quadrupole couplings lay typically 10% from the measured ones, but small ones can be far off, and in four salts with nearly degenerate d orbitals Fe's Mössbauer splittings were mostly 1.6 to 3 times too large."}, "notes": ["The gradients are for atoms at rest. Vzz is the tensor's principal value of largest size. A coupling is the size of eQVzz/h, for the isotope's tabulated quadrupole moment Q (Stone, IAEA, INDC(NDS)-0833, 2021).", "The gradients are those of the magnetic state, whose order, uneven filling of the orbitals or slight distortion can give a site a gradient or an asymmetry that the structure's symmetry forbids. Where it makes a site's atoms differ, the largest is given. An NQR line leaves out the hyperfine field of that order, which would split it.", "In our tests on five metals of lanthanides with 4f in the core, each relaxed in both codes, our DFT code's and VASP's gradients at atoms other than the lanthanide and Pt differed by up to a quarter, and small ones and their asymmetries by more.", "Any hyperfine field from the 4f moments of Er is left out.", "The remaining notes are on the crystal's structure and ground state.", "Er is calculated as trivalent, with its 4f electrons held in the core, so their moment and levels are left out. Its PAW file is pslibrary's, regenerated with an added f projector that was set by agreement with VASP.", "r²SCAN can give a metal moments that are too large, or that the real one lacks, and can choose the wrong order."], "values": {"sites": {"Er": {"Vzz_1e21_V_per_m2": null}, "Mg": {"Vzz_1e21_V_per_m2": -0.31, "asymmetry": 0.0, "Vzz_axis": "along c", "isotope": "25Mg", "quadrupole_coupling_size_MHz": 1.47, "highest_NQR_line_MHz": 0.442}}}, "structure": {"cell": {"a": 3.582, "c": 13.266}, "sites": [["Er", "4e", 0, 0, 0.3389], ["Mg", "2a", 0, 0, 0]], "relaxed_in": "r²SCAN", "starting_structure": "a calculated one from the Materials Project"}, "ground_state": {"method": "r²SCAN", "program": "our DFT code", "energy_above_hull_meV_per_atom": 12, "magnetic_order_without_4f_moments": "ferromagnetic"}, "notes_on_the_results": {"notes": ["In 10²¹ V/m², Vzz comes out as +0.1 (asymmetry 0.00) at Er. That isn't given as a value, since the 4f electrons are frozen as a round shell, which leaves out their own gradient.", "The remaining notes are on the crystal's structure and ground state.", "The crystal lies 12 meV per atom above another structure of this formula, one from the Materials Project in space group Cmcm."]}, "run_times": {"this_property": ["Our DFT code, r²SCAN single point with electric field gradients, 2 runs (3 atoms, spin-polarised): 31 s (4,608 k-points) and 49 s (11,979 k-points) on 16 vCPUs (AMD EPYC)."]}}